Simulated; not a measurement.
{"formula": "C12H8ClNO5S", "space_group": "P-1", "property": "refractive index and optical absorption", "method": {"name": "r²SCAN+rVV10 by independent particles, moved to HSE06's gap, without excitons, local fields, phonons or spin–orbit coupling", "program": "dft", "known_error": "In our tests on three crystals of molecules or rare-gas atoms the refractive index was 6 to 9% too high, partly because their relaxed cells are denser than the measured ones."}, "notes": ["Local fields, which are strong in a molecule or a molecular ion, would lower the index most along its bonds, and can halve the birefringence, though they hardly changed a carbonate's.", "The onsets rest on HSE06's gap, which is too narrow in such crystals, and leave out excitons, which lower a real edge and so take back much of that error, or reverse it. In our two tests, that gap lay 0.3 and 0.4 eV above the measured edge of absorption.", "The remaining notes are on the crystal's structure and ground state.", "In a crystal of molecules, the gap in r²SCAN+rVV10 was typically 35 to 45% narrower than by G₀W₀ in our tests."], "values": {"refractive_index_at_long_wavelengths": 1.8, "electronic_permittivity": 3.25, "refractive_index_at_589_nm": 1.86, "refractive_index_at_589_nm_by_polarisation": {"at 17° from c": 1.64, "at 16° from b": 1.89, "at 26° from a": 2.02}, "birefringence_at_long_wavelengths": 0.331, "birefringence_at_589_nm": 0.377, "abbe_number": 20, "onset_of_direct_absorption_at_1_per_μm_eV": 3.31, "onset_above_band_gap_eV": 0.08, "onset_of_direct_absorption_at_10_per_μm_eV": 4.37, "direct_absorption_at_589_nm_per_μm": 0, "efficiency_of_an_ideal_solar_cell_0.5_μm_thick_by_direct_absorption_percent": 1.7}, "structure": {"cell": {"a": 7.387, "b": 8.374, "c": 10.746, "alpha": 68.02, "beta": 82.31, "gamma": 78.28}, "sites": [["C", "2i", -0.0005, 0.4617, 0.3516], ["C", "2i", 0.0388, 0.8062, 0.6741], ["C", "2i", 0.1082, 0.6405, 0.6726], ["C", "2i", 0.1451, 0.1287, 0.3544], ["C", "2i", 0.1834, 0.3931, 0.3789], ["C", "2i", 0.2039, 0.9469, 0.8998], ["C", "2i", 0.2342, 0.7803, 0.9968], ["C", "2i", 0.2567, 0.2245, 0.383], ["C", "2i", 0.3531, 0.0287, 0.8321], ["C", "2i", 0.4379, 0.2271, 0.0428], ["C", "2i", 0.413, 0.6923, 0.0258], ["C", "2i", 0.4683, 0.0583, 0.1378], ["H", "2i", 0.06, 0.4087, 0.6497], ["H", "2i", 0.1262, 0.8811, 0.6949], ["H", "2i", 0.064, 0.015, 0.8775], ["H", "2i", 0.1182, 0.7177, 0.0517], ["H", "2i", 0.2703, 0.4702, 0.3981], ["H", "2i", 0.334, 0.1605, 0.759], ["H", "2i", 0.3985, 0.1689, 0.4076], ["H", "2i", 0.4379, 0.5629, 0.1017], ["O", "2i", 0.0999, 0.8261, 0.3552], ["O", "2i", 0.317, 0.9722, 0.19], ["O", "2i", 0.3761, 0.4444, 0.6685], ["O", "2i", 0.3869, 0.654, 0.7377], ["O", "2i", 0.3958, 0.8497, 0.4294], ["N", "2i", 0.3045, 0.5746, 0.6946], ["S", "2i", 0.2427, 0.9235, 0.3454], ["Cl", "2i", 0.2135, 0.3343, 0.0084]], "relaxed_in": "r²SCAN+rVV10", "starting_structure": "a measured one from the Crystallography Open Database"}, "ground_state": {"method": "r²SCAN+rVV10", "program": "dft", "energy_above_hull_meV_per_atom": 401, "magnetic_order": "none"}, "notes_on_the_results": {"notes": ["Every transition is moved up by 0.84 eV, which makes the least direct gap 3.22 eV, as in HSE06. That is also its band gap.", "The transition across r²SCAN+rVV10's least direct gap, at Γ, is weak: its Kane energy 2|p|²/m is 0.06 eV, as a mean over polarisations. The first transition at that point whose mean Kane energy is 1 eV or more lies 2.19 eV higher.", "Some polarisation reaches 1 per μm at 3.23 eV, and at 3.73 eV all of them do, a spread of 0.50 eV. The first polarisation lies at 45° from b and the last at 56° from b, 83° apart. In between, the strongest absorption falls back to 1.1 per μm, at 3.56 eV.", "Up to 10 eV, the mean ε₂, smoothed by 0.1 eV, has peaks of 2.1 at 4.8 eV, 6.9 at 5.8 eV and 0.68 at 7.9 eV."]}, "run_times": {"this_property": ["HSE06 single point with band energies (56 atoms, 18 k-points, bands at 7 k-points): 80 s on 32 vCPUs (Intel Xeon).", "r²SCAN+rVV10 single point with independent-particle optics (56 atoms, 32 k-points, 246 bands, k·p interpolation between the k-points): 35 s on 16 vCPUs (AMD EPYC).", "r²SCAN+rVV10 single point with independent-particle optics (56 atoms, 32 k-points, 1 k-point for the optics, 74 empty bands): 55 s on 16 vCPUs (Intel Xeon).", "Together these used 67 vCPU-minutes."]}}